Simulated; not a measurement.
{"formula": "Eu3Os4Ge13", "space_group": "Pm-3n", "property": "relaxed structure and formation energy", "method": {"name": "r²SCAN", "program": "dft", "known_error": "On alloys and other crystals with few anions or none in our tests, it missed measured formation enthalpies by 0.05 eV per atom and volumes by 1.5% on average. Its competing phases and elements may have used any of our builds. Put on one zero, their energies agreed within 0.13 meV per atom in nine of ten, but about one magnetic run in fifty ended in another state."}, "notes": ["A learned potential took the relaxation's first steps, and DFT finished it. No distortion of lower symmetry was looked for, except any that an order of spins or orbitals brings, so the crystal may be unstable against one.", "The values with spin–orbit coupling rest on a further run, with no atom moved and the spins started along c. All the others leave it out.", "The hull is built from a list of measured and predicted phases of these elements, in the same method. Most of those were relaxed by a learned potential and then loosely by DFT, which in a few left the potential's cell as it was.", "In our tests the cohesive energies of 22 transition metals missed by 0.4 eV per atom on average, and a compound carries its elements' errors in proportion.", "The states at the Fermi level are averaged over about 0.1 eV.", "A label such as Ge1 counts that element's sites, in the structure's order.", "Our list of phases has no other structure of this formula, so none was compared.", "r²SCAN puts Eu's filled 4f levels too high, which narrows the gap of a compound of divalent Eu or closes it, and its volume can be 5% too small. It also binds trivalent Eu too weakly, by about 0.6 eV for each Eu atom beyond its usual error, in our test against measurement.", "r²SCAN can choose the wrong magnetic order in a metal."], "caution": "Some of these results are doubtful; see the notes after them.", "values": {"formation_energy_eV_per_atom": -0.239, "energy_above_hull_meV_per_atom": 68, "cohesive_energy_eV_per_atom": 4.71, "band_gap_eV": 0.0, "states_at_fermi_level_per_eV_per_atom": 0.5, "unenhanced_sommerfeld_coefficient_mJ_per_K2_per_mol_of_atoms": 1.18, "density_g_per_cm3": 9.45, "volume_Å3_per_atom": 18.99, "magnetic_order": "antiferromagnetic", "kind_of_order_is_decided_in_this_method": false, "net_moment_μB_per_formula_unit": 0.0, "formation_energy_with_spin_orbit_eV_per_atom": -0.24, "band_gap_with_spin_orbit_eV": 0.0, "states_at_fermi_level_with_spin_orbit_per_eV_per_atom": 0.56, "dimensions_of_bonding": 3, "is_polar": false, "nearest_neighbours_Å": {"Os–Ge": 2.5, "Ge–Ge": 2.65, "Eu–Os": 3.23}, "neighbours": {"Eu": "4 Os at 3.23 Å and 12 Ge at 3.26 Å", "Os": "6 Ge at 2.50 Å and 3 Eu at 3.23 Å", "Ge1": "12 Ge at 2.95 Å [icosahedron]", "Ge2": "2 Os at 2.50 Å, 8 Ge at 2.65 to 3.32 Å and 3 Eu at 3.26 Å"}, "lowest_mixture_of_other_formulas": [{"formula": "OsGe2", "space_group": "C2/m", "share_of_atoms": 0.45, "formation_energy_eV_per_atom": -0.057, "structure_is_from": "the Materials Project"}, {"formula": "EuGe2", "space_group": "P-3m1", "share_of_atoms": 0.3, "formation_energy_eV_per_atom": -0.608, "structure_is_from": "the Materials Project"}, {"formula": "EuOsGe3", "space_group": "I4mm", "share_of_atoms": 0.25, "formation_energy_eV_per_atom": -0.395, "structure_is_by_analogy": true}], "energy_above_that_mixture_meV_per_atom": 68}, "structure": {"cell": {"a": 9.124}, "sites": [["Eu", "6c", 0.25, 0, 0.5], ["Os", "8e", 0.25, 0.25, 0.25], ["Ge", "2a", 0, 0, 0], ["Ge", "24k", 0, 0.145, 0.2894]], "relaxed_in": "r²SCAN", "before_relaxation": {"source": "a calculated one from the Materials Project", "space_group": "Pm-3n", "cell": {"a": 9.183}, "sites": [["Eu", "6c", 0.25, 0, 0.5], ["Os", "8e", 0.25, 0.25, 0.25], ["Ge", "2a", 0, 0, 0], ["Ge", "24k", 0, 0.1448, 0.2917]]}}, "notes_on_the_results": {"notes": ["The formation energy is relative to distorted bcc Eu (antiferromagnetic in r²SCAN), hcp Os and diamond Ge.", "The relaxed crystal is itself among the listed phases, one from the Materials Project, and the Materials Project or the COD lists a sample in its space group.", "The magnetic order is undecided, since the lowest states are too close to rank with confidence."]}, "run_times": {"relaxation_and_ground_state": ["The learned potential PET-OMat, first guess at the structure, which DFT may not use (40 atoms): 7 s on 4 vCPUs (AMD EPYC).", "r²SCAN single point, 10 runs (spin-polarised): from 23 s (40 atoms, 3×3×3 k-mesh) to 4.7 min (80 atoms, 54 k-points, light settings) on 16 vCPUs (Intel Xeon), summing to 15 min.", "r²SCAN relaxation, 4 runs (40 atoms, spin-polarised): from 69 s (128 k-points, 2 steps) to 5.3 min (128 k-points, 3 steps) on 16 vCPUs (Intel Xeon), summing to 12 min.", "r²SCAN single point with band energies (40 atoms, 128 k-points, bands at 50 k-points, spin-polarised): 5.7 min on 16 vCPUs (Intel Xeon).", "r²SCAN single point with density of states (40 atoms, 32 k-points, 256-point k-mesh for the density of states, spin-polarised): 2.5 min on 16 vCPUs (Intel Xeon).", "r²SCAN+SOC single point with density of states (40 atoms, 32 k-points, 256-point k-mesh for the density of states): 11 min on 16 vCPUs (Intel Xeon).", "Together these used 12 vCPU-hours."]}}